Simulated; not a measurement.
{"formula": "BaPt2As2", "space_group": "C2/m", "property": "relaxed structure and formation energy", "method": {"name": "r²SCAN", "program": "our DFT code", "known_error": "On compounds other than oxides and halides in our tests, it missed measured formation enthalpies by 0.06 eV per atom and volumes by 1.6% on average. Its competing phases and elements may have used any of our builds. Put on one zero, their energies agreed within 0.13 meV per atom in nine of ten, but about one magnetic run in fifty ended in another state."}, "notes": ["A learned potential took the relaxation's first steps, and DFT finished it. No distortion of lower symmetry was looked for, except any that an order of spins or orbitals brings, so the crystal may be unstable against one.", "The values with spin–orbit coupling rest on a further run, with no atom moved. All the others leave it out. In our tests on six compounds, our DFT code and VASP differed by 0.01 eV per atom on average in the coupling's effect on the formation energy.", "The hull is built from a list of measured and predicted phases of these elements, in the same method. Most of those were relaxed by a learned potential and then loosely by DFT, which in a few left the potential's cell as it was.", "In our tests the cohesive energies of 22 transition metals missed by 0.4 eV per atom on average, and a compound carries its elements' errors in proportion.", "The states at the Fermi level are averaged over about 0.1 eV.", "The formation energy is relative to bcc Ba, fcc Pt and black As (not its usual form)."], "values": {"formation_energy_eV_per_atom": -0.823, "energy_above_hull_meV_per_atom": 92, "cohesive_energy_eV_per_atom": 4.65, "band_gap_eV": 0.0, "states_at_fermi_level_per_eV_per_atom": 0.56, "unenhanced_sommerfeld_coefficient_mJ_per_K2_per_mol_of_atoms": 1.33, "density_g_per_cm3": 9.81, "volume_Å3_per_atom": 22.93, "magnetic_order": "none", "formation_energy_with_spin_orbit_eV_per_atom": -0.799, "band_gap_with_spin_orbit_eV": 0.0, "states_at_fermi_level_with_spin_orbit_per_eV_per_atom": 0.54, "dimensions_of_bonding": 3, "is_polar": false, "nearest_neighbours_Å": {"Pt–As": 2.5, "Ba–As": 3.28}, "neighbours": {"Ba": "8 As (2 at 3.28, 2 at 3.63 and 4 at 3.82 Å) and 8 Pt (4 at 3.49 and 4 at 3.81 Å) [2 more As at 3.97 Å]", "Pt": "4 As (2 at 2.50 and 2 at 2.55 Å) and 3 Pt (1 at 2.82 and 2 at 3.01 Å) [PtAs₄, with angles of 79, 107, 111 and 125°]", "As": "4 Pt (2 at 2.50 and 2 at 2.55 Å) and 4 Ba (1 at 3.28, 1 at 3.63 and 2 at 3.82 Å)"}, "lowest_mixture_of_other_formulas": [{"formula": "BaPt4As6", "space_group": "C2/c", "share_of_atoms": 0.467, "formation_energy_eV_per_atom": -0.776, "structure_is_from": "the Materials Project"}, {"formula": "BaPtAs", "space_group": "P2_13", "share_of_atoms": 0.4, "formation_energy_eV_per_atom": -1.157, "structure_is_from": "the Materials Project"}, {"formula": "Ba2Pt8As", "space_group": "Amm2", "share_of_atoms": 0.133, "formation_energy_eV_per_atom": -0.677, "structure_is_by_analogy": true}], "energy_above_that_mixture_meV_per_atom": 92}, "structure": {"cell": {"a": 5.927, "b": 6.744, "c": 6.393, "beta": 116.21}, "sites": [["Ba", "2a", 0, 0, 0], ["Pt", "4h", 0, 0.209, 0.5], ["As", "4i", 0.387, 0, 0.6901]], "relaxed_in": "r²SCAN", "before_relaxation": {"source": "a calculated one from the Alexandria database", "space_group": "C2/m", "cell": {"a": 5.982, "b": 6.824, "c": 6.387, "beta": 116.57}, "sites": [["Ba", "2a", 0, 0, 0], ["Pt", "4h", 0, 0.2092, 0.5], ["As", "4i", 0.3889, 0, 0.694]]}}, "notes_on_the_results": {"notes": ["Through its 8 As, Ba shares faces with 4 Ba, edges with 4 Ba and 8 Pt, and corners with 16 Pt. Through its 4 As, Pt shares edges with 4 Ba and 4 Pt, and corners with 8 Ba and 4 Pt (Pt–As–Pt 125°).", "Another structure of this formula, one built by analogy with a form of BaPd₂As₂, in space group I4/mmm, lies 37 meV per atom below the crystal. That structure has a formation energy of −0.860 eV per atom and 21.1 Å³ per atom, and is listed with 10 atoms in its primitive cell. On its own mesh of k-points, that structure's gap is zero in r²SCAN.", "No lower state came from starting with parallel or opposed spins."]}, "run_times": {"relaxation_and_ground_state": ["The learned potential PET-MAD, first guess at the structure, which DFT may not use (5 atoms): 10 s on 4 vCPUs (AMD EPYC).", "Our DFT code, r²SCAN single point, 7 runs (5 atoms): from 15 s (100 k-points, spin-polarised) to 42 s (288 k-points, spin-polarised, light settings) on 4 vCPUs (Intel Xeon), summing to 3.5 min.", "Our DFT code, r²SCAN single point, 4 runs (10 atoms, 144 k-points, spin-polarised, light settings): 8 to 15 s each on 16 vCPUs (Intel Xeon), summing to 44 s.", "Our DFT code, r²SCAN relaxation, 2 runs (5 atoms): 11 s (384 k-points, 6 steps) and 19 s (864 k-points, 5 steps) on 16 vCPUs (Intel Xeon).", "Our DFT code, r²SCAN single point with band energies (5 atoms, 360 k-points, bands at 526 k-points): 14 s on 16 vCPUs (Intel Xeon).", "Our DFT code, r²SCAN single point with density of states (5 atoms, 175 k-points, 1,400-point k-mesh for the density of states): 9 s on 16 vCPUs (Intel Xeon).", "Our DFT code, r²SCAN+SOC single point with density of states (5 atoms, 175 k-points, 1,400-point k-mesh for the density of states): 43 s on 16 vCPUs (Intel Xeon).", "Together these used 52 vCPU-minutes."]}}